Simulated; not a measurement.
{"material": "amorphous SiO₂/largely crystalline HfO₂ with an oxide layer of 75% B and 25% Li", "family": "dipole layers between amorphous silica and largely crystalline hafnia", "design": {"dopant": "Li", "codopant": "B", "share": 75}, "added_cations_1e14_per_cm2": {"B": 5.44, "Li": 1.81}, "method": "Learned potentials made this structure. NEP89 quenched the two films, and PET-MAD relaxed them, and then, with every mass set to 25 u, melted the middle of the stack at 5000 K, held it at 3200 K for 4.5 ps, cooled it to 1400 K in 9 ps and then to 100 K, and relaxed it. r²SCAN at 500 eV (PAW, Γ point, dipole correction) then relaxed it for up to 12 steps, towards 0.12 eV/Å. Atoms tagged 0 stayed where the potentials put them, and those tagged 2 moved as one body. The undoped stacks' and crystalline oxides' values were calculated beforehand in the DFT code, with the same PAW files. A threshold shift is the vacuum step of a blank, which is the same stack with a layer of HfO₂, less this stack's.", "check_against_measurements": "This method missed its check: for six elements, differences between mean shifts were 0.32 V off, where 0.25 was allowed and predicting no change gives 0.44. That supports a large change's direction, and not its size. The other quantities are unchecked. No measured shift was compared for B. No measured shift was compared for Li.", "limits": "There is no silicon channel, gate metal or fixed charge, and the layer was put at the interface by hand. The potentials have no explicit long-range electrostatics. PET-MAD's energies favour large dipoles more than r²SCAN's do, so it probably exaggerates differences between layers. The slab's free faces can set its gap. The melt's height is fixed by an assumed volume for each oxide, which the added thickness mostly repeats.", "note": "This is one small glass. Its step scatters from glass to glass by 0.6 to 1.2 V, depending on the layer, so only the mean of many is a prediction. A state's shares are as the DFT code divides it among the atoms, and another division would give other shares.", "zero_of_the_shifts": "The blank only adds HfO₂ to HfO₂, which should shift nothing, yet its vacuum step lies 0.26 ± 0.05 V from that of the stack with no layer, for an unknown cause. So the zero of these shifts is unsure by about that much, and those from the blank were mostly more negative than the measured ones.", "threshold_shift_of_all_cells_V": {"mean": -0.619, "standard_error": 0.096, "cells": 128, "mean_from_the_stack_with_no_layer": -0.355}, "r2SCAN": {"vacuum_step_hafnia_less_silica_eV": -1.194, "slab_gap_eV": 4.031, "highest_filled_state_shares": {"O": 0.94, "Si": 0.0, "Hf": 0.02, "Li": 0.0, "B": 0.04}, "lowest_empty_state_shares": {"O": 0.4, "Si": 0.0, "Hf": 0.6, "Li": 0.0, "B": 0.0}, "threshold_shift_V": -0.597, "largest_force_left_eV_per_angstrom": 0.061, "dopants": {"B": {"effective_coordination_number": 2.93, "oxygen_bond_angstrom": 1.367, "share_of_its_oxygens_on_Si": 0.29, "share_of_its_oxygens_on_Hf": 0.65}, "Li": {"effective_coordination_number": 2.86, "oxygen_bond_angstrom": 1.929, "share_of_its_oxygens_on_Si": 0.17, "share_of_its_oxygens_on_Hf": 0.83}}, "Si_O_Si_bridges": 43, "oxygens_on_one_Si": 10, "O_O_bonds": 0}, "structure_from_the_learned_potentials": {"cell_angstrom": [10.5, 10.5, 28.0], "elements": "O O Si O Si O Si O O O O Si O Si O O Si O O O O O O Si O O O O Si O O O Si Si Si O O Si O O Si O Si O O Si Si O O Si O Si Si O Si Si O O O O O O O O O O O Si O O Si Si Hf O O Hf O Hf Hf O O O O O O Hf O Hf O O O O O Hf Hf O Hf Hf O O Hf Hf O O Hf Hf Hf O O Hf O Hf O O O O O O Hf Hf O O O Hf O Hf O O O O O O O O O O O O Hf O O O Hf Hf Li B O O O B Li O O B B O O O B O O B", "tags": "111000110001001010101111110011110111101001001100010100001011100110110101222222112212222211212222122111211211212111222212121211211121111121121121111111111111111111", "positions_angstrom": [[7.086, 2.574, 10.289], [1.995, 6.07, 11.757], [0.752, 6.174, 10.742], [10.055, 2.446, 8.879], [4.059, 4.326, 5.929], [10.076, 6.903, 7.721], [3.172, 5.84, 12.841], [6.78, 4.397, 12.879], [9.13, 8.247, 5.842], [6.52, 6.773, 7.684], [8.006, 0.011, 5.774], [2.706, 9.816, 12.703], [5.602, 4.932, 5.863], [1.937, 6.441, 5.621], [1.242, 7.295, 9.66], [5.473, 0.71, 6.511], [6.196, 5.487, 11.832], [7.048, 4.171, 7.916], [7.268, 6.705, 11.931], [9.766, 10.467, 7.627], [8.652, 0.512, 10.091], [5.502, 8.204, 9.776], [3.538, 9.481, 11.32], [7.231, 1.025, 10.759], [4.866, 2.991, 9.033], [9.058, 3.766, 17.78], [3.003, 5.303, 5.083], [2.064, 6.485, 7.246], [8.58, 10.15, 12.943], [8.007, 5.517, 15.053], [4.662, 5.887, 12.177], [3.124, 6.902, 14.057], [3.913, 1.186, 6.355], [8.488, 7.498, 11.226], [6.328, 3.661, 9.329], [7.48, 0.753, 12.367], [1.422, 8.865, 13.074], [9.46, 9.825, 6.137], [6.194, 4.956, 10.296], [7.665, 1.368, 7.968], [1.809, 9.397, 5.878], [8.1, 7.731, 9.657], [6.841, 5.403, 6.86], [6.835, 9.361, 7.887], [9.228, 3.647, 13.587], [0.619, 3.14, 9.928], [6.793, 7.977, 8.743], [0.389, 10.054, 5.353], [3.007, 0.001, 5.646], [5.143, 9.312, 10.928], [3.948, 2.685, 5.637], [3.395, 2.978, 8.361], [1.074, 7.456, 8.081], [0.328, 6.162, 5.316], [9.141, 1.09, 8.643], [9.542, 6.713, 6.194], [5.81, 8.943, 12.344], [3.537, 4.511, 7.41], [5.857, 0.213, 10.414], [8.736, 8.921, 11.928], [2.149, 3.066, 9.368], [3.166, 1.264, 7.801], [1.465, 8.93, 7.441], [0.431, 2.379, 11.353], [7.151, 1.362, 16.772], [2.218, 7.992, 5.116], [9.975, 0.461, 13.079], [7.779, 4.188, 14.131], [8.254, 5.712, 6.081], [2.077, 0.807, 12.581], [6.946, 0.243, 7.017], [0.643, 1.54, 12.72], [9.915, 8.851, 22.48], [2.912, 2.354, 20.911], [8.161, 4.758, 22.906], [8.164, 0.944, 21.391], [9.91, 2.356, 20.908], [4.662, 0.944, 21.394], [2.746, 7.549, 18.727], [5.821, 4.939, 16.76], [2.912, 7.602, 20.895], [1.163, 9.996, 22.912], [1.008, 8.812, 18.759], [8.166, 10.0, 22.912], [9.914, 5.074, 21.092], [6.414, 8.853, 22.484], [6.412, 10.329, 21.102], [1.165, 6.19, 21.374], [4.672, 6.925, 19.136], [8.08, 6.267, 19.278], [4.66, 9.999, 22.917], [2.812, 1.077, 16.95], [9.918, 7.602, 20.892], [2.914, 3.607, 22.492], [6.413, 3.61, 22.488], [8.161, 2.314, 22.864], [8.784, 7.338, 15.676], [9.912, 3.608, 22.49], [9.915, 10.328, 21.096], [1.454, 9.182, 15.481], [5.807, 9.64, 14.168], [6.455, 7.937, 18.75], [4.665, 2.312, 22.868], [6.132, 9.762, 17.907], [8.199, 10.425, 17.772], [1.164, 0.943, 21.39], [10.067, 2.372, 18.74], [4.648, 4.115, 14.925], [1.163, 7.554, 22.85], [9.815, 7.65, 18.727], [1.164, 4.752, 22.908], [1.074, 5.032, 17.011], [2.806, 4.412, 13.523], [10.233, 7.883, 14.425], [6.413, 5.075, 21.086], [8.166, 7.56, 22.846], [6.409, 2.355, 20.907], [2.915, 5.072, 21.094], [1.313, 10.347, 17.498], [8.164, 6.193, 21.372], [3.29, 9.125, 17.519], [4.665, 4.756, 22.908], [9.906, 6.38, 17.057], [2.913, 8.851, 22.482], [10.066, 0.935, 17.239], [7.53, 4.968, 17.747], [1.159, 2.309, 22.865], [5.279, 8.383, 15.521], [1.101, 6.31, 19.17], [1.19, 3.552, 18.29], [6.415, 7.605, 20.894], [2.528, 4.114, 15.9], [5.09, 1.574, 19.2], [5.648, 0.979, 15.103], [8.345, 1.188, 19.292], [2.497, 6.66, 16.9], [4.667, 7.559, 22.846], [8.226, 8.914, 19.215], [4.812, 0.874, 17.221], [2.913, 10.327, 21.099], [7.269, 7.125, 17.117], [4.838, 2.78, 16.87], [4.664, 6.191, 21.373], [3.306, 8.119, 15.585], [2.561, 2.458, 19.0], [6.057, 2.553, 19.512], [3.704, 9.728, 13.994], [9.369, 8.888, 16.987], [7.192, 2.906, 14.972], [3.305, 4.227, 14.794], [1.947, 2.346, 15.727], [9.863, 6.674, 11.391], [6.56, 3.566, 18.869], [10.332, 3.511, 14.398], [5.101, 3.954, 16.231], [7.898, 9.561, 14.331], [0.744, 2.496, 14.059], [1.19, 1.02, 19.232], [6.714, 1.797, 15.561], [0.025, 4.251, 15.485], [0.369, 4.727, 10.095], [0.827, 8.663, 14.315]]}, "structure_after_r2SCAN": {"cell_angstrom": [10.5, 10.5, 28.0], "elements": "O O Si O Si O Si O O O O Si O Si O O Si O O O O O O Si O O O O Si O O O Si Si Si O O Si O O Si O Si O O Si Si O O Si O Si Si O Si Si O O O O O O O O O O O Si O O Si Si Hf O O Hf O Hf Hf O O O O O O Hf O Hf O O O O O Hf Hf O Hf Hf O O Hf Hf O O Hf Hf Hf O O Hf O Hf O O O O O O Hf Hf O O O Hf O Hf O O O O O O O O O O O O Hf O O O Hf Hf Li B O O O B Li O O B B O O O B O O B", "tags": "111000110001001010101111110011110111101001001100010100001011100110110101222222112212222211212222122111211211212111222212121211211121111121121121111111111111111111", "positions_angstrom": [[7.122, 2.615, 10.307], [2.024, 5.936, 11.669], [0.773, 6.155, 10.692], [10.055, 2.446, 8.879], [4.059, 4.326, 5.929], [10.076, 6.903, 7.721], [3.244, 5.868, 12.729], [6.864, 4.533, 12.81], [9.13, 8.247, 5.842], [6.52, 6.773, 7.684], [8.006, 0.011, 5.774], [2.852, 9.991, 12.578], [5.602, 4.932, 5.863], [1.937, 6.441, 5.621], [1.261, 7.316, 9.656], [5.473, 0.71, 6.511], [6.256, 5.594, 11.761], [7.048, 4.171, 7.916], [7.323, 6.814, 11.884], [9.766, 10.467, 7.627], [8.699, 0.537, 10.1], [5.498, 8.211, 9.735], [3.636, 9.658, 11.183], [7.29, 1.065, 10.755], [4.88, 3.011, 9.053], [9.616, 3.997, 17.402], [3.003, 5.303, 5.083], [2.064, 6.485, 7.246], [8.735, 10.169, 12.873], [8.16, 5.582, 15.034], [4.718, 5.989, 12.047], [3.133, 7.013, 13.848], [3.913, 1.186, 6.355], [8.566, 7.546, 11.164], [6.347, 3.684, 9.333], [7.559, 0.738, 12.36], [1.588, 9.009, 12.855], [9.46, 9.825, 6.137], [6.264, 5.017, 10.245], [7.665, 1.368, 7.968], [1.809, 9.397, 5.878], [8.136, 7.77, 9.611], [6.841, 5.403, 6.86], [6.835, 9.361, 7.887], [9.38, 3.871, 13.385], [0.629, 3.172, 9.873], [6.793, 7.977, 8.743], [0.389, 10.054, 5.353], [3.007, 0.001, 5.646], [5.214, 9.375, 10.836], [3.948, 2.685, 5.637], [3.417, 2.984, 8.355], [1.074, 7.456, 8.081], [0.328, 6.162, 5.316], [9.141, 1.09, 8.643], [9.542, 6.713, 6.194], [5.905, 8.98, 12.223], [3.537, 4.511, 7.41], [5.949, 0.257, 10.336], [8.898, 8.974, 11.824], [2.162, 3.082, 9.342], [3.166, 1.264, 7.801], [1.465, 8.93, 7.441], [0.456, 2.443, 11.305], [7.462, 1.466, 16.515], [2.218, 7.992, 5.116], [10.092, 0.53, 13.038], [7.94, 4.336, 13.995], [8.254, 5.712, 6.081], [2.198, 0.978, 12.546], [6.946, 0.243, 7.017], [0.728, 1.645, 12.673], [10.224, 9.006, 22.223], [3.22, 2.508, 20.654], [8.469, 4.912, 22.65], [8.472, 1.098, 21.135], [10.218, 2.51, 20.651], [4.971, 1.098, 21.138], [3.005, 7.644, 18.48], [6.066, 5.136, 16.887], [3.22, 7.756, 20.638], [1.472, 10.15, 22.655], [1.288, 8.938, 18.523], [8.475, 10.154, 22.656], [10.222, 5.229, 20.835], [6.722, 9.007, 22.227], [6.72, 10.483, 20.846], [1.473, 6.344, 21.118], [4.943, 7.075, 18.906], [8.391, 6.394, 19.004], [4.968, 10.154, 22.66], [3.111, 1.184, 16.727], [10.227, 7.756, 20.635], [3.222, 3.762, 22.236], [6.721, 3.765, 22.231], [8.469, 2.468, 22.607], [8.987, 7.546, 15.443], [10.22, 3.763, 22.233], [10.223, 10.483, 20.839], [1.655, 9.288, 15.258], [5.957, 9.713, 14.017], [6.706, 8.087, 18.499], [4.973, 2.466, 22.611], [6.376, 9.908, 17.661], [8.488, 10.559, 17.531], [1.472, 1.097, 21.133], [10.383, 2.503, 18.494], [4.833, 4.629, 14.986], [1.471, 7.708, 22.594], [10.084, 7.799, 18.487], [1.472, 4.906, 22.651], [1.207, 5.102, 16.856], [3.048, 4.445, 13.485], [10.446, 7.988, 14.189], [6.722, 5.23, 20.83], [8.474, 7.714, 22.589], [6.717, 2.509, 20.651], [3.223, 5.227, 20.837], [1.588, 10.465, 17.271], [8.472, 6.347, 21.116], [3.524, 9.2, 17.271], [4.973, 4.911, 22.652], [10.077, 6.534, 16.847], [3.221, 9.005, 22.226], [10.362, 1.065, 16.995], [7.97, 5.155, 17.405], [1.467, 2.463, 22.608], [5.447, 8.375, 15.276], [1.346, 6.437, 18.93], [1.505, 3.681, 18.188], [6.724, 7.76, 20.637], [2.713, 4.093, 15.838], [5.451, 1.775, 18.93], [5.884, 1.073, 14.914], [8.662, 1.309, 19.043], [2.692, 6.725, 16.679], [4.975, 7.713, 22.589], [8.491, 9.055, 18.962], [5.1, 1.04, 17.014], [3.221, 10.481, 20.842], [7.52, 7.335, 16.869], [5.161, 2.942, 16.609], [4.972, 6.346, 21.116], [3.474, 8.177, 15.389], [2.884, 2.607, 18.749], [6.491, 2.693, 19.231], [3.878, 9.879, 13.841], [9.663, 9.035, 16.735], [7.368, 3.044, 14.788], [3.51, 4.403, 14.787], [2.27, 2.353, 15.38], [9.894, 6.659, 11.355], [7.185, 3.585, 18.577], [10.529, 3.804, 14.161], [5.352, 4.236, 16.214], [8.077, 9.504, 14.244], [0.825, 2.651, 13.962], [1.481, 1.148, 18.98], [6.939, 1.912, 15.352], [0.343, 4.725, 15.055], [0.354, 4.755, 9.976], [1.03, 8.772, 14.098]]}, "run_times": ["melt and quench of 2 cells with the learned potential PET-MAD, 64 runs (162 atoms): 2,270 to 5,914 s each on 4 vCPUs (AMD EPYC, Intel Xeon).", "r²SCAN relaxation, 128 runs (162 atoms): 100 to 643 s each on 16 vCPUs (AMD EPYC, Intel Xeon).", "HSE06 single point, 4 runs (162 atoms): 391 to 588 s each on 16 vCPUs (AMD EPYC)."]}